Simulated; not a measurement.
{"formula": "Ti3GeC2", "space_group": "P6_3/mmc", "property": "the elastic constants, and the bulk, shear and Young's moduli", "method": {"name": "small strains, starting from the crystal as relaxed in r²SCAN", "program": "our DFT code", "run_in": "r²SCAN", "as_run": ["Our DFT code strained the relaxed crystal, in r²SCAN."], "in_general": "The cell is strained slightly along each independent direction, its atoms are relaxed, and the elastic constants are read from the stresses, in the ground state's own method and magnetic order. The moduli are Hill's means for a dense polycrystal at 0 K. They say how a perfect crystal gives at first, and nothing of when it yields or breaks. Our DFT code, VASP or ABINIT gives the forces and stresses, and our own scripts fit the constants to them. Outside our DFT code they also relax the atoms, and they correct VASP's stress for its cutoff."}, "notes": ["Our DFT code strained the relaxed crystal, in r²SCAN."], "structure": {"cell": {"a": 3.09, "c": 17.803}, "sites": [["Ti", "2a", 0, 0, 0], ["Ti", "4f", "1/3", "2/3", 0.1328], ["Ge", "2b", 0, 0, 0.25], ["C", "4f", "1/3", "2/3", 0.572]], "relaxed_in": "r²SCAN", "starting_structure": "a calculated one from the Materials Project"}, "values": {"bulk_modulus_in_GPa": 188, "shear_modulus_in_GPa": 137, "Young's_modulus_in_GPa": 331}, "notes_on_the_results": {"notes": ["Elastic constants in GPa (atoms relaxed under strains of about 2%, x along a and y in the plane of a and b): C₁₁ = 377, C₁₂ = 97.5, C₁₃ = 98.1, C₃₃ = 351, C₄₄ = 139.", "A polycrystal, by Hill's mean: bulk modulus 188 GPa, shear modulus 137 GPa, Young's modulus 331 GPa, Poisson's ratio 0.21."]}, "run_times": {"this_calculation": ["Our DFT code, r²SCAN relaxation in a fixed cell for the elastic constants, 4 runs (12 atoms, 1,936 k-points): from 31 s (5 steps) to 88 s (6 steps) on 16 vCPUs (AMD EPYC), summing to 4.3 min."]}}